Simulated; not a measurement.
{"formula": "InSe", "space_group": "P6_3/mmc", "property": "point defect", "of": {"defect": "Cl on Se's site"}, "method": {"name": "r²SCAN+rVV10 supercell at one k-point, searched from several starting structures in PBEsol, corrected for its size, and set against HSE06's band edges", "program": "VASP 6.6.1, with our DFT code for the band edges and the permittivity, and pydefect 0.10.1 for the correction", "known_error": "Twenty donors' levels were 0.15 eV from measured ones on average, but the seven deeper than 0.1 eV were 0.4 off and the worst 1.4; formation energies were 0.5 eV off for Schottky and Frenkel pairs, nearly all in halides, and a like calculation of neutral oxygen vacancies was 0.8 eV off."}, "notes": ["Charges from +1 to −1 were calculated, in a supercell of 56 atoms whose images lie 10.6 Å apart. There, at one mean-value k-point, away from Γ, VASP relaxed ten defect structures with PBEsol, and then, with r²SCAN+rVV10, the best at each charge that the defect held. A relaxation stops, often at its first step in the second functional, once it is predicted to gain under 4 meV more in the first or 8 meV in the second, and that gain is counted. One that runs out of steps may have up to 50 meV left. The size correction (after Kumagai and Oba) uses a static permittivity of 7.4 to 10.5 by axis.", "Cl₂ is taken as no richer than at 1000 K and 1 bar, and all else is at 0 K."], "caution": "Some of these results are doubtful; see the notes after them.", "structure": {"cell": {"a": 4.017, "c": 16.931}, "sites": [["In", "4f", "1/3", "2/3", 0.1677], ["Se", "4f", "1/3", "2/3", 0.5928]], "relaxed_in": "r²SCAN+rVV10", "starting_structure": "a calculated one from the Materials Project"}, "values": {"host_band_gap_eV": 1.2, "stable_charges": [1, -1], "further_charges_may_be_stable": true, "transition_levels": [{"charges": "+1/-1", "above_valence_band_eV": 1.14, "below_conduction_band_eV": 0.06}], "formation_energy_with_fermi_level_at_valence_band_top_eV": {"+1": 0.05, "-1": 2.33}, "formation_energy_with_fermi_level_in_mid_gap_eV": 0.65, "growth_for_these_energies": {"favours_the_defect": "most", "chemical_potentials_from_elements_at_0_K_eV": {"Cl": -2.02, "Se": -1.31}, "in_equilibrium_with": ["elemental In", "solid In₇Cl₉ from the Materials Project"]}}, "ground_state": {"method": "r²SCAN+rVV10", "program": "our DFT code", "energy_above_hull_meV_per_atom": 0, "magnetic_order": "none"}, "notes_on_the_results": {"notes": ["Aligned by the mean electrostatic potential, HSE06's valence-band top lies 0.18 eV below r²SCAN+rVV10's, and its conduction-band bottom 0.17 eV above r²SCAN+rVV10's, whose gap is 0.84 eV with the supercell's settings. Unless it is said below, a deep level stays put while those edges move, so its depth changes by that edge's shift.", "The level (+1/−1) takes more than one electron at once, but there the charge 0 lies 0.04 eV higher by a hydrogen-like estimate, so near that a negative U isn't shown.", "At a charge of +1, it has 3 In at 2.70 Å, where Se had 3 In at 2.64 Å, and lies 0.4 Å off the site. At a charge of −1, it has 2 In at 2.52 to 2.76 Å, where Se had 3 In at 2.64 Å, and lies 0.9 Å off the site.", "The level (+1/−1) lies so near the conduction-band bottom that the charge −1 may not be stable. Only the nearest neighbours are listed, so longer bonds may be left out.", "The remaining notes are on the crystal's structure and ground state.", "At its size, the gap in r²SCAN+rVV10 is typically 20 to 40% too narrow, by our tests, and can be under half the real one."]}, "run_times": {"this_property": ["Our DFT code, r²SCAN single point, 2 runs (8 atoms): 5 s (72 k-points) and 9 s (243 k-points) on 4 vCPUs (Intel Xeon 6975P-C).", "Our DFT code, r²SCAN single point with band energies, 3 runs (8 atoms): from 6 s (98 k-points, bands at 4 k-points) to 9 s (128 k-points, bands at 78 k-points) on 4 vCPUs, summing to 23 s.", "Our DFT code, HSE06 single point (8 atoms, 98 k-points): 26 s on 16 vCPUs (AMD EPYC).", "Our DFT code, r²SCAN DFPT Γ-point phonons, permittivity and Born charges with their ground state (8 atoms, 128 k-points, 128-point k-mesh for the density and further k-points of its own for the field's response): 24 s on 16 vCPUs (AMD EPYC).", "pydefect, finite-size charge corrections, 9 runs: 2 to 3 s each on 4 vCPUs (AMD EPYC), summing to 20 s.", "Its runs, timed or not, include those on the perfect crystal, and any on an element, but not those behind its hull of competing phases."]}}